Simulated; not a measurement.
{"formula": "Ba2Pt6GeSi", "space_group": "C2/m", "property": "electric field gradients and quadrupole couplings", "method": {"name": "r²SCAN", "program": "dft", "known_error": "These runs use's own PAW data, which differ from the ground state's."}, "notes": ["The gradients are for atoms at rest. Vzz is the tensor's principal value of largest size. A coupling is the size of eQVzz/h, for the isotope's tabulated quadrupole moment Q (Stone, IAEA, INDC(NDS)-0833, 2021). A site's number counts its element's sites in the structure's order.", "Spin–orbit coupling is left out, which can move the gradients at and beside Pt. In our tests it moved some heavy elements' by next to nothing, and Bi's in Bi₂Se₃ by over half."], "caution": "Some of these results are doubtful; see the notes after them.", "structure": {"cell": {"a": 12.199, "b": 5.698, "c": 7.97, "beta": 129.52}, "sites": [["Ba", "4i", 0.2544, 0, 0.8236], ["Pt", "4i", 0.2517, 0, 0.3551], ["Pt", "8j", 0.039, 0.2486, 0.2968], ["Ge", "2a", 0, 0, 0], ["Si", "2d", 0, 0.5, 0.5]], "relaxed_in": "r²SCAN", "starting_structure": "a calculated one from the Alexandria database"}, "values": {"sites": {"Ba": {"Vzz_1e21_V_per_m2": -4.83, "asymmetry": 0.98, "isotope": "137Ba", "quadrupole_coupling_size_MHz": 27.5, "highest_NQR_line_MHz": 15.8}, "Pt1": {"Vzz_1e21_V_per_m2": -20.7, "asymmetry": 0.1, "Vzz_axis": "at 19° to its shortest bond (to Si)"}, "Pt2": {"Vzz_1e21_V_per_m2": -21.8, "asymmetry": 0.23, "Vzz_axis": "at 30° to its shortest bond (to Si)"}, "Ge": {"Vzz_1e21_V_per_m2": -8.51, "asymmetry": 0.2, "isotope": "73Ge", "quadrupole_coupling_size_MHz": 40.3, "highest_NQR_line_MHz": 6.7}, "Si": {"Vzz_1e21_V_per_m2": -3.36, "asymmetry": 0.23}}}, "ground_state": {"method": "r²SCAN", "program": "dft", "energy_above_hull_meV_per_atom": 25, "magnetic_order": "none"}, "notes_on_the_results": {"notes": ["By Löwdin's projections in the DFT code, Pt1's d orbitals hold 9.06 electrons, and dxy + dx²−y² − (dxz + dyz)/2 − dz² is +0.23, with z along the axis of Vzz; Pt2's d orbitals hold 9.09 electrons, and dxy + dx²−y² − (dxz + dyz)/2 − dz² is +0.20, with z along the axis of Vzz. These counts move charge from anions to cations, so they compare only between sites with like neighbours, and to about 0.03 electron. A positive imbalance makes Vzz more positive, but uneven p orbitals, which aren't counted, often outweigh it.", "The gradient at Pt1 and Pt2 is what is left of large parts that cancel.", "At Ba, Ge and Si, a coarser mesh of k-points may change the gradient by up to a quarter, or by 0.04 × 10²¹ V/m² where it is small.", "We haven't compared a gradient at Pt1 and Pt2 with measurement, so the known error doesn't cover it.", "Where the asymmetry is near 1, Vzz's sign and axis say little."]}, "run_times": {"this_property": ["r²SCAN single point with electric field gradients (10 atoms, 2,025 k-points): 83 s on 16 vCPUs (Intel Xeon).", "r²SCAN single point with electric field gradients on a coarser k-mesh as a check (10 atoms, 968 k-points): 2.7 min on 4 vCPUs (Intel Xeon).", "r²SCAN single point (10 atoms, 400 k-points): 20 s on 16 vCPUs (AMD EPYC).", "Together these used 38 vCPU-minutes."]}}